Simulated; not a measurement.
{"subject": "Diffusion of one Pd adatom on bare TiC(100)", "series": ["Adatoms on bare TiC(100), in which the adatom changes", "Pd adatoms on bare faces of compounds and semiconductors, in which the substrate changes"], "substrate": "The cell has Ti₃₆C₃₆ and one adatom, in 9.17 × 9.17 Å at 90°, and is 22.0 Å high. The slab was cut from the bulk crystal, with 4 atomic layers. The lowest 2 are held at the bulk's places. Its lattice constants are r²SCAN+rVV10's. The clean slab was relaxed in each semilocal method, also from one random shake, which found nothing lower by over 0.02 eV.", "method": {"r²SCAN+rVV10": "Plane-wave PAW in the DFT code, with a cutoff of 450 eV (the middle of a smooth one), 4 × 4 k-points shifted off Γ, Gaussian smearing of 0.15 eV extrapolated to zero, and a dipole correction. Sites and saddles were run without spin, unless a test of each found a lower magnetic state. Each site and saddle is converged to 0.03 eV/Å on DFT's own forces, and each saddle's DFT curvature along its path is negative or nearly zero, unless a doubt says otherwise. Forces had an SCF tolerance of 1e-6 eV an atom, which is looser than the default. Each energy had the default, and the program's search for lower electronic states.", "rev-vdW-DF2": "Converged in the same way in the same cell, with a cutoff of 420 eV. Its points began at r²SCAN+rVV10's, and it had no search of its own for other sites or paths.", "RPBE": "Converged in the same way in the same cell, with a cutoff of 420 eV. Its points began at r²SCAN+rVV10's, and it had no search of its own for other sites or paths.", "search": "The learned potential PET-MAD-S v1.6.0, corrected to this case's 9 r²SCAN+rVV10 points, proposed the structures. From 6 unlike places it found 2 sites and traced 2 paths between sites. Exchange with the surface's atoms isn't covered. Every energy here is DFT's, but which sites a saddle joins, and the stability of each point in other directions, rest on that corrected potential.", "left_out": "The energies have no zero-point or thermal part, and no spin–orbit coupling. The cell is neutral, and the surface has no defects but those named."}, "known_errors": ["Against 87 measured barriers on flat faces, mostly of metals, r²SCAN+rVV10's median error is 26% (0.08 eV), more often too high than too low, which misses our mark of 20%. Between cases that share an adatom or a substrate and differ by over 0.1 eV, it has the right order in 169 of 186 pairs, with a mean error of 47% of the mean difference. The measurements have errors too, and those of different laboratories sometimes differ severalfold. Only 9 of them aren't on metals (Ge(001), Si(001), TiO2(110), graphene), and there the median error is 31% (0.09 eV), or 26% in PBEsol.", "Against 26 measured adsorption energies of metal atoms, nearly all on metals, r²SCAN+rVV10's median error is 26% (0.53 eV; always guessing the measured median gives 15%), and it binds too strongly in 21. That misses our mark of 10%.", "A harder search from other starts, begun on another potential, was made for 19 random cases of this sort (4 slower ones, on the less symmetric faces above all, had not ended, and may do worse). It changed 1 of 18 barriers by over 0.03 eV (+0.12 eV), and 3 more had a value in only one of the searches. Rearranged structures are only met by chance, and it met one over 0.1 eV below the usual search's lowest in 4 of those cases. In one its lowest site was 0.1 eV (3%) lower.", "Thicker or wider slabs of this sort weren't tried with an adatom."], "meanings": "An adsorption energy is from the clean slab and the free atom, and is negative where the atom binds. A barrier for hopping is the highest saddle on the lowest route that was found from the adatom's lowest site to a copy of it, less that site's energy. A structure counts as rearranged, and not as a site, if an atom of the slab has left its place, or if the adatom lies over 2 Å below where it would touch the slab from above (by covalent radii).", "energies_eV": {"barrier for hopping, in the easiest direction": {"r²SCAN+rVV10": 0.253, "rev-vdW-DF2": 0.244, "RPBE": 0.269}, "adsorption energy": {"r²SCAN+rVV10": -3.519, "rev-vdW-DF2": -3.3, "RPBE": -2.542}}, "agreement_between_methods": ["The barrier for hopping spans 0.025 eV among these 3 methods, or 10% of their mean size.", "The adsorption energy spans 0.977 eV among these 3 methods, or 31% of their mean size.", "They agree on the sign of each energy that more than one of them gives."], "rates_per_second": {"about": "At 25, 100, 250 and 400 °C, for crossing one copy of that saddle from the site that its barrier counts from, by transition-state theory with no tunnelling or recrossing. Every method takes r²SCAN+rVV10's prefactors, which treat the adatom alone, on a held slab, as a quantum harmonic oscillator. The prefactors haven't been checked against measurements, and an error of 0.1 eV in a barrier changes a rate 49-fold at 25 °C and 5.6-fold at 400 °C.", "hopping, in the easiest direction": {"prefactor": "5.3e11, 5.3e11, 5.3e11, 5.3e11 (from vibrations of 1.1, 1.2 and 6.2 THz at the site, and 3.0 and 5.1 THz across the saddle)", "r²SCAN+rVV10": "2.8e7, 2.0e8, 1.9e9, 6.8e9", "rev-vdW-DF2": "4.0e7, 2.7e8, 2.4e9, 7.9e9", "RPBE": "1.5e7, 1.2e8, 1.4e9, 5.1e9", "fastest_over_slowest": "2.6, 2.2, 1.7, 1.5"}}, "routes_in_r²SCAN+rVV10": {"barrier for hopping, in the easiest direction": "Routes of this height span the whole plane. On the corrected potential one of them has 1 move, of 3.1 Å, and advances by (-3.1, 0.0) Å."}, "sites_and_saddles_in_r²SCAN+rVV10": {"lowest site": {"nearest_neighbours_A": "1 C at 1.95, 4 Ti at 2.95", "height_over_the_clean_slab's_outermost_atom_A": 1.88, "most_displaced_atom_of_the_slab": "C, by 0.07 Å", "adatom's_Bader_charge_e": -0.2, "adatom's_Hirshfeld_moment_muB": 0.0, "change_in_the_work_function_eV": -0.47, "atoms_around_the_adatom_A": "Pd 0.00 0.00 0.00; C 0.00 0.00 -1.95; Ti 1.55 1.55 -1.98; Ti 1.55 -1.55 -1.98; Ti -1.55 1.55 -1.98; Ti -1.55 -1.55 -1.98; C 3.06 0.00 -1.88; C 0.00 3.06 -1.88; C 0.00 -3.07 -1.88; C -3.07 0.00 -1.88; Ti 0.00 0.00 -4.06"}, "saddle of the hop": {"energy_over_the_lowest_site_eV": 0.253, "nearest_neighbours_A": "1 C at 2.23, 1 C at 2.32, 2 Ti at 2.49", "height_over_the_clean_slab's_outermost_atom_A": 1.77, "most_displaced_atom_of_the_slab": "C, by 0.09 Å", "adatom's_Bader_charge_e": -0.05, "adatom's_Hirshfeld_moment_muB": 0.0, "change_in_the_work_function_eV": -0.44, "adatom's_rough_share_of_the_motion_along_the_path": 0.98, "atoms_around_the_adatom_A": "Pd 0.00 0.00 0.00; C -1.45 0.00 -1.69; C 1.60 0.00 -1.68; Ti 0.08 1.61 -1.90; Ti 0.08 -1.61 -1.90; C -1.45 3.07 -1.78; C -1.45 -3.07 -1.78; Ti -2.99 1.54 -1.86; Ti -2.99 -1.54 -1.86; C 1.60 3.07 -1.79; C 1.60 -3.07 -1.79; Ti 3.14 1.53 -1.86; Ti 3.14 -1.53 -1.86"}}, "clean_surface": {"work_function_eV": {"r²SCAN+rVV10": 4.51, "rev-vdW-DF2": 4.66, "RPBE": 4.27}, "top_layer's_d_band_centre_from_the_Fermi_level_eV": {"r²SCAN+rVV10": {"Ti": 1.91}}}, "free_atom": {"moment_muB": {"r²SCAN+rVV10": 0.0, "rev-vdW-DF2": 0.0, "RPBE": 0.0}}, "run_times": ["r²SCAN+rVV10 relaxation of a clean slab (72 atoms): 227 s on 16 vCPUs (AMD EPYC).", "search for sites and paths on the learned potential PET-MAD-S v1.6.0 (73 atoms): 49 s on 8 vCPUs (AMD EPYC).", "r²SCAN+rVV10 single points that steer the search in the DFT code, 2 runs (73 atoms): 14 to 15 s each on one H100.", "search for sites and paths on the learned potential PET-MAD-S v1.6.0, corrected to the DFT points so far, 2 runs (73 atoms): 136 to 180 s each on 8 vCPUs (AMD EPYC, Intel Xeon).", "r²SCAN+rVV10 points that settle a minimum, and its search for lower states, in the DFT code (73 atoms): 36 s on one H100.", "r²SCAN+rVV10 points that settle a saddle, and its search for lower states, in the DFT code (73 atoms): 44 s on one H100.", "r²SCAN+rVV10 single point of a clean slab, with the search for lower states, in the DFT code (72 atoms): 916 s on 16 vCPUs (Intel Xeon).", "r²SCAN+rVV10 states of a free atom in the DFT code (1 atoms): 108 s on 8 vCPUs (AMD EPYC).", "r²SCAN+rVV10 single points for the adatom's vibrations in the DFT code, 2 runs (73 atoms): 22 to 25 s each on one H100.", "rev-vdW-DF2 relaxation of a clean slab, 2 runs (72 atoms): 14 to 147 s each on 16 vCPUs (AMD EPYC).", "rev-vdW-DF2 single point of a clean slab, with the search for lower states, in the DFT code (72 atoms): 226 s on 16 vCPUs (Intel Xeon).", "rev-vdW-DF2 states of a free atom in the DFT code (1 atoms): 28 s on 8 vCPUs (AMD EPYC).", "rev-vdW-DF2 points that settle a minimum, and its search for lower states, in the DFT code (73 atoms): 29 s on one H100.", "rev-vdW-DF2 points that settle a saddle, and its search for lower states, in the DFT code (73 atoms): 27 s on one H100.", "RPBE relaxation of a clean slab, 2 runs (72 atoms): 15 to 129 s each on 16 vCPUs (AMD EPYC).", "RPBE single point of a clean slab, with the search for lower states, in the DFT code (72 atoms): 181 s on 16 vCPUs (Intel Xeon).", "RPBE states of a free atom in the DFT code (1 atoms): 18 s on 8 vCPUs (AMD EPYC).", "RPBE points that settle a minimum, and its search for lower states, in the DFT code (73 atoms): 34 s on one H100.", "RPBE points that settle a saddle, and its search for lower states, in the DFT code (73 atoms): 34 s on one H100."]}